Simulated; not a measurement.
{"formula": "Pt6AuGa", "space_group": "P4/mmm", "property": "orbital make-up of the electronic states", "method": {"name": "r²SCAN, with Löwdin's projections of the states", "program": "our DFT code", "known_error": "In our tests on 61 crystals, our DFT code and VASP agreed within 0.05 eV on a centre and 1 point on a share nine times in ten, but another choice of orbitals often changes a share by 10 to 60% of itself, and typically moves a centre by 0.1 eV, or by 0.3 for an early metal's d and 0.7 for a metal's p."}, "notes": ["Our DFT code projects the states on free atoms' orbitals, made orthogonal by Löwdin's method, and our own script averages over energy, so counts and shares are approximate.", "A shell's centre is the mean energy of the middle 80% of its filled states, over all its element's atoms, and its marks are the means around their 10% and 90% points. Its count includes its share of the bonds, so a formally empty shell has one too.", "Energies are from the Fermi level, and states are counted down to −12 eV, or −17 for Ga 4s and Ga 4p. A shell may have gaps between its marks, so its centre is a mean and needn't be a level. Weight in a distant band can pull a mark far out, and the centre too.", "Densities of states are of both spins, and are converged to about 5%, except beside narrow peaks and in dips. Those at the Fermi level are averaged over about 0.1 eV, so beside a steep edge they take in its tail.", "The rest of the states lies in shells that aren't named, such as most elements' outer s, or in no orbital, as between the atoms. Most metals' empty p shells aren't projected on, so their neighbours' counts and shares take in part of that weight.", "These states are calculated without spin–orbit coupling, which would split Au 5d and Pt 5d."], "structure": {"cell": {"a": 3.944, "c": 7.903}, "sites": [["Pt", "1a", 0, 0, 0], ["Pt", "1b", 0, 0, 0.5], ["Pt", "4i", 0, 0.5, 0.2603], ["Au", "1c", 0.5, 0.5, 0], ["Ga", "1d", 0.5, 0.5, 0.5]], "relaxed_in": "r²SCAN", "starting_structure": "a calculated one from the Alexandria database"}, "values": {"filled_shells": {"Pt 5d": {"electrons_per_atom": 9.0, "centre_eV": -3.29, "lower_mark_eV": -6.0, "upper_mark_eV": -0.9}, "Au 5d": {"electrons_per_atom": 9.6, "centre_eV": -4.46, "lower_mark_eV": -6.4, "upper_mark_eV": -1.4}, "Ga 4s": {"electrons_per_atom": 1.2, "centre_eV": -7.78, "lower_mark_eV": -10.0, "upper_mark_eV": -1.9}, "Ga 4p": {"electrons_per_atom": 2.2, "centre_eV": -5.06, "lower_mark_eV": -7.8, "upper_mark_eV": -1.9}}, "states_at_the_fermi_level_per_eV_per_atom": 1.03, "mean_states_per_eV_per_atom_in_ranges_from_the_fermi_level": {"−1.5 to 0 eV": 1.1, "−0.3 to 0 eV": 0.88, "0 to 0.3 eV": 0.89, "0 to 1.5 eV": 0.37}, "shares_at_the_fermi_level_percent": {"Pt 5d": 81, "Au 5d": 4, "Ga 4s": 3, "Ga 4p": 1, "the rest": 11}, "states_at_the_fermi_level_per_eV_per_atom_of_its_element": {"Pt 5d": 1.1, "Au 5d": 0.34, "Ga 4s": 0.23, "Ga 4p": 0.12}}, "ground_state": {"method": "r²SCAN", "program": "our DFT code", "energy_above_hull_meV_per_atom": 55, "magnetic_order": "none"}, "notes_on_the_results": {"notes": ["Within 1.5 eV of the Fermi level the density of states, per eV and atom and averaged over about 0.1 eV, is highest (1.60) at −1.20 eV. Within 1.5 eV of the Fermi level it is lowest (0.11) at +1.30 eV."]}, "run_times": {"this_property": ["Our DFT code, r²SCAN single point with density of states (8 atoms, 405 k-points, 2,601-point k-mesh for the density of states): 17 s on 16 vCPUs (AMD EPYC)."]}}